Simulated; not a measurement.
{"formula": "SrSe", "space_group": "Fm-3m", "property": "formation and cohesive energy", "units": {"formation energy": "eV per atom", "cohesive energy": "eV per atom"}, "notes": ["The measured volume is a single paper's, mostly at room temperature, and other papers' can differ from it by 1 or 2%.", "These energies are for 0 K, without zero-point motion, and without spin–orbit coupling unless their method names it.", "The starting structure is a measured one from the Crystallography Open Database, with 2 atoms in the primitive cell.", "A method without structure_from relaxed the crystal itself. Its time sums all of its runs on this crystal, with any search of magnetic orders. A method with structure_from starts from that ground state, whose runs its time leaves out, and so does one with relaxed_again_from, which then relaxes the crystal by its own method. Runs on elements and free atoms, which many crystals share, are mostly left out too. Machines differ, so like runs' times can differ severalfold. K-points are counted before symmetry."], "calculated": {"the local density approximation": [{"method": "LDA", "program": "our DFT code", "notes": ["Its PAW files were made for PBE, and in tests two programs' LDA formation energies typically differed by 0.01 eV per atom, and by 0.02 in oxides."], "values": {"formation energy": -2.127}, "volume_above_measured_percent": -5.0, "vCPU_hours": 0.014, "longest_run": "Our DFT code, LDA relaxation (2 atoms, 6×6×6 k-mesh, 4 steps): 6 s on 4 vCPUs (Intel Xeon)"}], "GGAs": [{"method": "AM05", "program": "VASP 6.6.1", "values": {"formation energy": -2.037}, "volume_above_measured_percent": -0.1}, {"method": "BLYP", "program": "our DFT code", "values": {"formation energy": -2.178}, "volume_above_measured_percent": 8.0, "vCPU_hours": 0.017, "longest_run": "Our DFT code, BLYP relaxation (2 atoms, 5×5×5 k-mesh, 5 steps): 6 s on 4 vCPUs (Intel Xeon)"}, {"method": "PBE", "program": "VASP 6.6.1", "values": {"formation energy": -2.069}, "volume_above_measured_percent": 3.5}, {"method": "PBE", "program": "our DFT code", "values": {"formation energy": -2.072}, "volume_above_measured_percent": 3.2, "vCPU_hours": 0.011, "longest_run": "Our DFT code, PBE relaxation (2 atoms, 5×5×5 k-mesh, 4 steps): 5 s on 4 vCPUs (Intel Xeon)"}, {"method": "PBEsol", "program": "our DFT code", "values": {"formation energy": -2.079}, "volume_above_measured_percent": -1.5, "vCPU_hours": 0.018, "longest_run": "Our DFT code, PBEsol single point (2 atoms, 5×5×5 k-mesh, spin-polarised): 4 s on 4 vCPUs (Intel Xeon)"}, {"method": "PBEsol", "program": "VASP 6.6.1", "values": {"formation energy": -2.076}, "volume_above_measured_percent": -1.3}, {"method": "revPBE", "program": "our DFT code", "values": {"formation energy": -2.017}, "volume_above_measured_percent": 6.5, "vCPU_hours": 0.013, "longest_run": "Our DFT code, revPBE single point (2 atoms, 5×5×5 k-mesh, spin-polarised): 3 s on 4 vCPUs (Intel Xeon)", "notes_on_the_results": {"notes": ["Its formation energy is from fcc Sr (space group Fm-3m, ferromagnetic in revPBE, unlike the real metal) and trigonal Se (space group P3_121)."]}}, {"method": "RPBE", "program": "our DFT code", "notes": ["Its formation energy is from fcc Sr (space group Fm-3m, ferromagnetic in RPBE, unlike the real metal) and trigonal Se (space group P3_121)."], "values": {"formation energy": -2.0}, "volume_above_measured_percent": 7.5, "vCPU_hours": 0.014, "longest_run": "Our DFT code, RPBE single point (2 atoms, 8×8×8 k-mesh): 3 s on 4 vCPUs (Intel Xeon)"}], "GGAs with dispersion forces": [{"method": "BEEF-vdW", "program": "VASP 6.6.1", "values": {"formation energy": -2.138}, "volume_above_measured_percent": 5.5}, {"method": "optB86b-vdW", "program": "VASP 6.6.1", "values": {"formation energy": -2.153}, "volume_above_measured_percent": 0.4}, {"method": "optB88-vdW", "program": "VASP 6.6.1", "values": {"formation energy": -2.211}, "volume_above_measured_percent": 1.5}, {"method": "PBE+D3", "program": "our DFT code", "values": {"formation energy": -2.124}, "volume_above_measured_percent": -0.8, "vCPU_hours": 0.011, "longest_run": "Our DFT code, PBE+D3 relaxation (2 atoms, 5×5×5 k-mesh, 4 steps): 5 s on 4 vCPUs (Intel Xeon)"}, {"method": "rev-vdW-DF2", "program": "VASP 6.6.1", "values": {"formation energy": -2.141}, "volume_above_measured_percent": 0.7}, {"method": "revPBE+D3", "program": "our DFT code", "values": {"formation energy": -2.129}, "volume_above_measured_percent": -1.5, "vCPU_hours": 0.017, "longest_run": "Our DFT code, revPBE+D3 relaxation (2 atoms, 5×5×5 k-mesh, 4 steps): 4 s on 4 vCPUs (Intel Xeon)"}, {"method": "rVV10", "program": "VASP 6.6.1", "values": {"formation energy": -2.11}, "volume_above_measured_percent": 3.6}, {"method": "vdW-DF-cx", "program": "VASP 6.6.1", "values": {"formation energy": -2.134}, "volume_above_measured_percent": -0.6}, {"method": "vdW-DF2", "program": "VASP 6.6.1", "values": {"formation energy": -2.218}, "volume_above_measured_percent": 8.8}, {"method": "vdW-DF3-opt2", "program": "VASP 6.6.1", "values": {"formation energy": -2.14}, "volume_above_measured_percent": -0.1}], "meta-GGAs": [{"method": "LAK", "program": "VASP 6.6.1", "values": {"formation energy": -2.296}, "volume_above_measured_percent": 4.7}, {"method": "MS2", "program": "VASP 6.6.1", "values": {"formation energy": -2.18}, "volume_above_measured_percent": 1.3}, {"method": "OFR2", "program": "VASP 6.6.1", "notes": ["In our tests this functional took one or more elements, which it isn't run on, to energies that seem too low by over 0.1 eV per atom. A compound could do the same."], "values": {"formation energy": -2.184}, "volume_above_measured_percent": -1.2}, {"method": "revTPSS", "program": "VASP 6.6.1", "notes": ["In our tests this functional took one or more elements, which it isn't run on, to energies that seem too low by over 0.1 eV per atom. A compound could do the same."], "values": {"formation energy": -2.195}, "volume_above_measured_percent": 2.0}, {"method": "r²SCAN", "program": "our DFT code", "values": {"formation energy": -2.376, "cohesive energy": 4.54}, "volume_above_measured_percent": 2.2, "vCPU_hours": 0.013, "longest_run": "Our DFT code, r²SCAN single point (2 atoms, 5×5×5 k-mesh, spin-polarised): 3 s on 4 vCPUs (Intel Xeon 6975P-C)", "notes_on_the_results": {"notes": ["Its formation energy is from fcc Sr (space group Fm-3m, ferromagnetic in r²SCAN, unlike the real metal; the moments lower it by about 8 meV per atom) and trigonal Se (space group P3_121)."]}}, {"method": "r²SCAN", "program": "VASP 6.6.1", "values": {"formation energy": -2.376, "cohesive energy": 4.54}, "volume_above_measured_percent": 2.2, "notes_on_the_results": {"notes": ["Its formation energy is from fcc Sr (space group Fm-3m, ferromagnetic in r²SCAN, unlike the real metal; the moments lower it by about 8 meV per atom) and trigonal Se (space group P3_121)."]}}, {"method": "r²SCAN", "program": "ABINIT 10.8.3", "values": {"formation energy": -2.378}, "volume_above_measured_percent": 2.1, "notes_on_the_results": {"notes": ["Its formation energy is from fcc Sr (space group Fm-3m, ferromagnetic in r²SCAN, unlike the real metal; the moments lower it by about 8 meV per atom) and trigonal Se (space group P3_121)."]}}, {"method": "r²SCAN+D3", "program": "our DFT code", "values": {"formation energy": -2.409}, "volume_above_measured_percent": 0.3, "vCPU_hours": 0.02, "longest_run": "Our DFT code, r²SCAN+D3 single point (2 atoms, 5×5×5 k-mesh, spin-polarised): 5 s on 4 vCPUs (Intel Xeon)", "notes_on_the_results": {"notes": ["Its formation energy is from fcc Sr (space group Fm-3m, ferromagnetic in r²SCAN+D3, unlike the real metal; the moments lower it by about 8 meV per atom) and trigonal Se (space group P3_121)."]}}, {"method": "r²SCAN+D4", "program": "our DFT code", "values": {"formation energy": -2.373}, "volume_above_measured_percent": 1.3, "vCPU_hours": 0.022, "longest_run": "Our DFT code, r²SCAN+D4 single point (2 atoms, 5×5×5 k-mesh, spin-polarised): 10 s on 4 vCPUs (Intel Xeon)", "notes_on_the_results": {"notes": ["Its formation energy is from fcc Sr (space group Fm-3m, ferromagnetic in r²SCAN+D4, unlike the real metal; the moments lower it by about 8 meV per atom) and trigonal Se (space group P3_121)."]}}, {"method": "r²SCAN+rVV10", "program": "our DFT code", "values": {"formation energy": -2.388, "cohesive energy": 4.71}, "volume_above_measured_percent": 0.6, "vCPU_hours": 0.027, "longest_run": "Our DFT code, r²SCAN+rVV10 relaxation (2 atoms, 5×5×5 k-mesh, 4 steps): 12 s on 4 vCPUs (Intel Xeon)", "notes_on_the_results": {"notes": ["Its formation energy is from fcc Sr (space group Fm-3m, ferromagnetic in r²SCAN+rVV10, unlike the real metal; the moments lower it by about 8 meV per atom) and trigonal Se (space group P3_121)."]}}, {"method": "r²SCAN-L", "program": "VASP 6.6.1", "notes": ["In our tests this functional took one or more elements, which it isn't run on, to energies that seem too low by over 0.1 eV per atom. A compound could do the same."], "values": {"formation energy": -2.277}, "volume_above_measured_percent": 1.2}, {"method": "SCAN", "program": "VASP 6.6.1", "notes": ["Its formation energy is from fcc Sr (space group Fm-3m, ferromagnetic in SCAN, unlike the real metal) and trigonal Se (space group P3_121)."], "values": {"formation energy": -2.315}, "volume_above_measured_percent": 0.6}], "hybrid functionals": [{"method": "B3LYP", "program": "our DFT code", "values": {"formation energy": -2.372}, "volume_above_measured_percent": 5.9, "vCPU_hours": 0.098, "longest_run": "Our DFT code, B3LYP relaxation (2 atoms, 5×5×5 k-mesh, 4 steps): 14 s on 16 vCPUs (Intel Xeon)"}, {"method": "HSE06", "program": "our DFT code", "values": {"formation energy": -2.264}, "volume_above_measured_percent": 2.2, "vCPU_hours": 0.11, "longest_run": "Our DFT code, HSE06 relaxation (2 atoms, 5×5×5 k-mesh, 2 steps): 18 s on 16 vCPUs (Intel Xeon)", "notes_on_the_results": {"notes": ["Its formation energy is from fcc Sr (space group Fm-3m, ferromagnetic in the lowest state that our search found in HSE06, unlike the real metal; the moments lower it by about 5 meV per atom) and trigonal Se (space group P3_121)."]}}, {"method": "HSE06", "program": "VASP 6.6.1", "values": {"formation energy": -2.266}, "volume_above_measured_percent": 2.0}, {"method": "HSE06+D3", "program": "our DFT code", "values": {"formation energy": -2.378}, "volume_above_measured_percent": -3.3, "vCPU_hours": 0.11, "longest_run": "Our DFT code, r²SCAN+rVV10 relaxation (2 atoms, 5×5×5 k-mesh, 4 steps): 12 s on 4 vCPUs (Intel Xeon)", "notes_on_the_results": {"notes": ["Its formation energy is from fcc Sr (space group Fm-3m, ferromagnetic in the lowest state that our search found in HSE06+D3, unlike the real metal; the moments lower it by about 5 meV per atom) and trigonal Se (space group P3_121)."]}}, {"method": "HSEsol", "program": "our DFT code", "values": {"formation energy": -2.297}, "volume_above_measured_percent": -1.2, "vCPU_hours": 0.23, "longest_run": "Our DFT code, HSEsol relaxation (2 atoms, 5×5×5 k-mesh, 4 steps): 38 s on 16 vCPUs (Intel Xeon)", "notes_on_the_results": {"notes": ["Its formation energy is from fcc Sr (space group Fm-3m, ferromagnetic in the lowest state that our search found in HSEsol, unlike the real metal) and trigonal Se (space group P3_121)."]}}, {"method": "PBE0", "program": "our DFT code", "values": {"formation energy": -2.291}, "volume_above_measured_percent": 1.8, "vCPU_hours": 0.09, "longest_run": "Our DFT code, PBE0 relaxation (2 atoms, 5×5×5 k-mesh, 3 steps): 14 s on 16 vCPUs (Intel Xeon)"}, {"method": "r²SCAN0", "program": "our DFT code", "values": {"formation energy": -2.473}, "volume_above_measured_percent": 1.4, "vCPU_hours": 0.079, "longest_run": "Our DFT code, r²SCAN0 relaxation (2 atoms, 5×5×5 k-mesh, 3 steps): 11 s on 16 vCPUs (Intel Xeon)", "notes_on_the_results": {"notes": ["Its formation energy is from fcc Sr (space group Fm-3m, ferromagnetic in the lowest state that our search found in r²SCAN0, unlike the real metal) and trigonal Se (space group P3_121)."]}}, {"method": "r²SCANh", "program": "our DFT code", "values": {"formation energy": -2.418}, "volume_above_measured_percent": 1.8, "vCPU_hours": 0.14, "longest_run": "Our DFT code, r²SCANh relaxation (2 atoms, 5×5×5 k-mesh, 3 steps): 24 s on 16 vCPUs (Intel Xeon)", "notes_on_the_results": {"notes": ["Its formation energy is from fcc Sr (space group Fm-3m, ferromagnetic in the lowest state that our search found in r²SCANh, unlike the real metal; the moments lower it by about 15 meV per atom) and trigonal Se (space group P3_121)."]}}]}}